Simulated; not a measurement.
{"formula": "Mn7Co", "space_group": "Im-3m", "property": "orbital make-up of the electronic states", "method": {"name": "r²SCAN, with Löwdin's projections of the states", "program": "our DFT code", "known_error": "In our tests on 61 crystals, our DFT code and VASP agreed within 0.05 eV on a centre and 1 point on a share nine times in ten, but another choice of orbitals often changes a share by 10 to 60% of itself, and typically moves a centre by 0.1 eV, or by 0.3 for an early metal's d and 0.7 for a metal's p."}, "notes": ["Our DFT code projects the states on free atoms' orbitals, made orthogonal by Löwdin's method, and our own script averages over energy, so counts and shares are approximate.", "A shell's centre is the mean energy of the middle 80% of its filled states, over all its element's atoms, and its marks are the means around their 10% and 90% points. Its count includes its share of the bonds, so a formally empty shell has one too.", "Energies are from the Fermi level, and states are counted down to −12 eV. A shell may have gaps between its marks, so its centre is a mean and needn't be a level. Weight in a distant band can pull a mark far out, and the centre too.", "Densities of states are of both spins, and are converged to about 5%, except beside narrow peaks and in dips. Those at the Fermi level are averaged over about 0.1 eV, so beside a steep edge they take in its tail.", "The rest of the states lies in shells that aren't named, such as most elements' outer s, or in no orbital, as between the atoms. Most metals' empty p shells aren't projected on, so their neighbours' counts and shares take in part of that weight.", "The remaining notes are on the crystal's structure and ground state.", "r²SCAN puts the magnetic metals Cr, Fe and Co too low in energy beside many of their compounds, so one that has been made can seem unstable, most of all where that element is among its competing phases.", "A non-collinear magnetic order, of which none was calculated, may be lower.", "r²SCAN can give a metal moments that are too large, or that the real one lacks, and can choose the wrong order.", "r²SCAN's large moments on Mn made several metals' volumes over 5% too large in our tests."], "caution": "The crystal's structure or ground state is in some doubt; see the notes after the results.", "values": {"filled_shells": {"Mn 3d": {"electrons_per_atom": 5.6, "centre_eV": -3.43, "lower_mark_eV": -4.7, "upper_mark_eV": -1.3}, "Co 3d": {"electrons_per_atom": 7.8, "centre_eV": -2.23, "lower_mark_eV": -4.2, "upper_mark_eV": -1.1}}, "states_at_the_fermi_level_per_eV_per_atom": 0.85, "mean_states_per_eV_per_atom_in_ranges_from_the_fermi_level": {"−1.5 to 0 eV": 0.77, "−0.3 to 0 eV": 0.76, "0 to 0.3 eV": 0.75, "0 to 1.5 eV": 1.19}, "shares_at_the_fermi_level_percent": {"Mn 3d": 72, "Co 3d": 6, "the rest": 23}, "states_at_the_fermi_level_per_eV_per_atom_of_its_element": {"Mn 3d": 0.7, "Co 3d": 0.39}}, "structure": {"cell": {"a": 6.062}, "sites": [["Mn", "6b", 0, 0.5, 0.5], ["Mn", "8c", 0.25, 0.25, 0.25], ["Co", "2a", 0, 0, 0]], "relaxed_in": "r²SCAN", "starting_structure": "a calculated one from the Alexandria database"}, "ground_state": {"method": "r²SCAN", "program": "our DFT code", "energy_above_hull_meV_per_atom": 66, "magnetic_order": "ferrimagnetic"}, "notes_on_the_results": {"notes": ["Within 1.5 eV of the Fermi level the density of states, per eV and atom and averaged over about 0.1 eV, is highest (1.90) at the upper end of that range. Within 1.5 eV of the Fermi level it is lowest (0.42) at −0.95 eV.", "The remaining notes are on the crystal's structure and ground state.", "The crystal's relaxation moved far from the starting structure.", "The crystal's relaxation began in space group Fm-3m with 8 atoms in the primitive cell, and didn't keep that symmetry."]}, "run_times": {"this_property": ["Our DFT code, r²SCAN single point with density of states (8 atoms, 8×8×8 k-mesh, 15×15×15 k-mesh for the density of states, spin-polarised): 16 s on 16 vCPUs (AMD EPYC)."]}}